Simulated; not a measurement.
{"formula": "Ti4C3N", "space_group": "Pm-3m", "property": "core-level binding energy in X-ray photoemission", "of": {"line": "C 1s"}, "method": {"name": "HSE06 without the valence electrons' spin–orbit coupling, with a core electron lifted to the Fermi level on one atom in a supercell of 64 atoms, and the valence electrons relaxed (ΔSCF)", "program": "dft", "known_error": "In our tests without moments, this calculation in HSE06 missed 25 measured lines of B to Ti by 0.45 eV on average, mostly on the low side."}, "notes": ["The energies are the calculation's own, with no measured line to set their scale. In the supercell, the DFT code's search for a lower state of the electrons was off. Satellites, vibrations and surfaces are left out."], "values": {"binding_energy_from_the_fermi_level_eV": 281.57, "counted_from": "the Fermi level"}, "structure": {"cell": {"a": 4.301}, "sites": [["Ti", "1a", 0, 0, 0], ["Ti", "3c", 0, 0.5, 0.5], ["C", "3d", 0.5, 0, 0], ["N", "1b", 0.5, 0.5, 0.5]], "relaxed_in": "r²SCAN", "starting_structure": "an ordered model of a disordered alloy, made by putting other elements into a structure from the Materials Project or the Crystallography Open Database and relaxing it with the learned potential PET-OMat"}, "ground_state": {"method": "r²SCAN", "program": "dft", "energy_above_hull_meV_per_atom": 0, "magnetic_order": "none"}, "notes_on_the_results": {"notes": ["The same calculation in plain r²SCAN gives 281.73 eV. Part of that difference is the core's own, and alike in all of the element's crystals.", "The energies include −0.05 eV, by which a finer search of the k-points moves their zero in the ground state's own functional."]}, "run_times": {"this_property": ["HSE06 single point (8 atoms, 432 k-points): 38 s on 16 vCPUs (AMD EPYC).", "HSE06 ΔSCF core-level binding energy from a ground state and a spin-polarised core-hole run (64 atoms, 54 k-points): 19 min on 32 vCPUs (AMD EPYC).", "r²SCAN single point (8 atoms, 432 k-points): 6 s on 4 vCPUs (AMD EPYC).", "r²SCAN ΔSCF core-level binding energy from a ground state and a spin-polarised core-hole run (64 atoms, 54 k-points): 65 s on 16 vCPUs (AMD EPYC).", "Together these used 11 vCPU-hours."]}}